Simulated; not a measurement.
{"formula": "CaO", "space_group": "Fm-3m", "property": "the elastic constants, and the bulk, shear and Young's moduli", "method": {"name": "small strains, starting from the crystal as relaxed in AM05", "program": "VASP 6.6.1", "run_in": "AM05", "as_run": ["VASP strained the relaxed crystal, in AM05."], "in_general": "The cell is strained slightly along each independent direction, its atoms are relaxed, and the elastic constants are read from the stresses, in the ground state's own method and magnetic order. The moduli are Hill's means for a dense polycrystal at 0 K. They say how a perfect crystal gives at first, and nothing of when it yields or breaks. Our DFT code, VASP or ABINIT gives the forces and stresses, and our own scripts fit the constants to them. Outside our DFT code they also relax the atoms, and they correct VASP's stress for its cutoff."}, "notes": ["VASP strained the relaxed crystal, in AM05."], "values": {"bulk_modulus_in_GPa": 111, "shear_modulus_in_GPa": 78, "Young's_modulus_in_GPa": 190}, "structure": {"cell": {"a": 4.778}, "sites": [["Ca", "4a", 0, 0, 0], ["O", "4b", 0.5, 0.5, 0.5]], "relaxed_in": "AM05", "starting_structure": "a measured one from the Crystallography Open Database"}, "notes_on_the_results": {"notes": ["Elastic constants in GPa (atoms relaxed under strains of about 1%): C₁₁ = 217, C₁₂ = 58.4, C₄₄ = 77.8.", "A polycrystal, by Hill's mean: bulk modulus 111 GPa, shear modulus 78.3 GPa, Young's modulus 190 GPa, Poisson's ratio 0.21."]}, "run_times": {"this_calculation": ["The learned potential PET-OMat, finite-difference Hessian to precondition DFT's relaxation, 2 runs (2 atoms): 1 s each on 4 vCPUs (AMD EPYC).", "VASP, AM05 relaxation in a fixed cell for the elastic constants, 2 runs (2 atoms, 9×9×9 k-mesh, 1 step): 8 to 9 s each on 16 vCPUs.", "Together these used 4.7 vCPU-minutes."]}}